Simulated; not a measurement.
{"formula": "CaMg4Zn", "space_group": "Pmma", "property": "electric field gradients and quadrupole couplings", "method": {"name": "r²SCAN", "program": "dft", "known_error": "In our tests on 74 crystals, 83 quadrupole couplings of various elements lay typically 10% from the measured ones, and within 25% four times in five, though small ones can be far off."}, "notes": ["The gradients are for atoms at rest. Vzz is the tensor's principal value of largest size. A coupling is the size of eQVzz/h, for the isotope's tabulated quadrupole moment Q (Stone, IAEA, INDC(NDS)-0833, 2021). A site's number counts its element's sites in the structure's order."], "caution": "Some of these results are doubtful; see the notes after them.", "structure": {"cell": {"a": 8.542, "b": 4.372, "c": 7.713}, "sites": [["Ca", "2e", 0.25, 0, 0.3933], ["Mg", "2a", 0, 0, 0], ["Mg", "2f", 0.25, 0.5, 0.0455], ["Mg", "4j", 0.062, 0.5, 0.6968], ["Zn", "2e", 0.25, 0, 0.7893]], "relaxed_in": "r²SCAN", "starting_structure": "a calculated one from the Alexandria database"}, "values": {"sites": {"Ca": {"Vzz_1e21_V_per_m2": 1.52, "asymmetry": 0.52, "isotope": "43Ca", "quadrupole_coupling_size_MHz": 1.5, "highest_NQR_line_MHz": 0.313}, "Mg1": {"Vzz_1e21_V_per_m2": -1.31, "asymmetry": 0.38, "isotope": "25Mg", "quadrupole_coupling_size_MHz": 6.29, "highest_NQR_line_MHz": 1.84}, "Mg2": {"Vzz_1e21_V_per_m2": 0.37, "asymmetry": 0.45, "isotope": "25Mg", "quadrupole_coupling_size_MHz": 1.8, "highest_NQR_line_MHz": 0.521}, "Mg3": {"Vzz_1e21_V_per_m2": -0.45, "asymmetry": 0.67, "isotope": "25Mg", "quadrupole_coupling_size_MHz": 2.17, "highest_NQR_line_MHz": 0.607}, "Zn": {"Vzz_1e21_V_per_m2": -1.11, "asymmetry": 0.78, "Vzz_axis": "along b", "isotope": "67Zn", "quadrupole_coupling_size_MHz": 3.28, "highest_NQR_line_MHz": 0.901}}}, "ground_state": {"method": "r²SCAN", "program": "dft", "energy_above_hull_meV_per_atom": 12, "magnetic_order": "none"}, "notes_on_the_results": {"notes": ["At Zn, a coarser mesh of k-points changes the gradient by 15%.", "At Ca, Mg1, Mg2 and Mg3, a coarser mesh of k-points may change the gradient by up to a quarter, or by 0.04 × 10²¹ V/m² where it is small."]}, "run_times": {"this_property": ["r²SCAN single point with electric field gradients, 2 runs (12 atoms): 9 s (320 k-points) and 13 s (660 k-points) on 16 vCPUs (AMD EPYC)."]}}